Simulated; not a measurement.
{"formula": "La3Ga8Al3", "space_group": "Immm", "property": "relaxed structure and formation energy", "method": {"name": "r²SCAN", "program": "dft", "known_error": "On alloys and other crystals with few anions or none in our tests, it missed measured formation enthalpies by 0.05 eV per atom and volumes by 1.5% on average. Its competing phases and elements may have used any of our builds. Put on one zero, their energies agreed within 0.13 meV per atom in nine of ten, but about one magnetic run in fifty ended in another state."}, "notes": ["A learned potential took the relaxation's first steps, and DFT finished it. No distortion of lower symmetry was looked for, except any that an order of spins or orbitals brings, so the crystal may be unstable against one.", "The hull is built from a list of measured and predicted phases of these elements, in the same method. Most of those were relaxed by a learned potential and then loosely by DFT, which in a few left the potential's cell as it was.", "The states at the Fermi level are averaged over about 0.1 eV.", "A label such as La1 counts that element's sites, in the structure's order.", "The formation energy is relative to double hcp La, α-Ga and fcc Al.", "Our list of phases has no other structure of this formula, so none was compared."], "values": {"formation_energy_eV_per_atom": -0.545, "energy_above_hull_meV_per_atom": 44, "cohesive_energy_eV_per_atom": 3.78, "band_gap_eV": 0.0, "states_at_fermi_level_per_eV_per_atom": 0.27, "unenhanced_sommerfeld_coefficient_mJ_per_K2_per_mol_of_atoms": 0.65, "density_g_per_cm3": 6.16, "volume_Å3_per_atom": 20.33, "magnetic_order": "none", "dimensions_of_bonding": 3, "is_polar": false, "nearest_neighbours_Å": {"Ga–Ga": 2.62, "Ga–Al": 2.64, "La–Ga": 3.18}, "neighbours": {"La1": "12 Ga (4 at 3.28 and 8 at 3.34 Å) and 4 Al at 3.55 Å", "La2": "12 Ga at 3.18 to 3.67 Å and 4 Al (2 at 3.25 and 2 at 3.26 Å)", "Ga1": "3 Ga (2 at 2.62 and 1 at 2.75 Å), 3 Al (2 at 2.84 and 1 at 2.89 Å) and 4 La (2 at 3.18, 1 at 3.28 and 1 at 3.59 Å)", "Ga2": "4 Ga (3 at 2.62 and 1 at 2.75 Å), 1 Al at 2.64 Å and 4 La (2 at 3.22 and 2 at 3.34 Å)", "Al1": "4 Ga at 2.89 Å, 4 Al at 3.07 Å and 4 La at 3.26 Å [cuboctahedron]", "Al2": "6 Ga (2 at 2.64 and 4 at 2.84 Å), 2 Al at 3.07 Å and 4 La (2 at 3.25 and 2 at 3.55 Å)"}, "lowest_mixture_of_other_formulas": [{"formula": "LaGa2Al2", "space_group": "I4/mmm", "share_of_atoms": 0.536, "formation_energy_eV_per_atom": -0.551, "structure_is_from": "the Materials Project"}, {"formula": "LaGa3", "space_group": "C2/m", "share_of_atoms": 0.381, "formation_energy_eV_per_atom": -0.682, "structure_is_by_analogy": true}, {"formula": "LaGa6", "space_group": "C2/m", "share_of_atoms": 0.083, "formation_energy_eV_per_atom": -0.419, "structure_is_from": "our own calculations"}], "energy_above_that_mixture_meV_per_atom": 44}, "structure": {"cell": {"a": 4.348, "b": 9.934, "c": 13.181}, "sites": [["La", "2a", 0, 0, 0], ["La", "4i", 0, 0, 0.3153], ["Ga", "8l", 0, 0.2745, 0.1387], ["Ga", "8l", 0, 0.3683, 0.3351], ["Al", "2d", 0.5, 0, 0.5], ["Al", "4h", 0, 0.2175, 0.5]], "relaxed_in": "r²SCAN", "before_relaxation": {"source": "a calculated one from the Alexandria database", "space_group": "Immm", "cell": {"a": 4.348, "b": 10.079, "c": 13.235}, "sites": [["La", "2a", 0, 0, 0], ["La", "4i", 0, 0, 0.3162], ["Ga", "8l", 0, 0.2758, 0.1393], ["Ga", "8l", 0, 0.3693, 0.3356], ["Al", "2d", 0.5, 0, 0.5], ["Al", "4h", 0, 0.2178, 0.5]]}}, "notes_on_the_results": {"notes": ["The relaxed crystal is itself among the listed phases, one from Alexandria.", "No lower state came from starting with parallel or opposed spins.", "Its electrons could fill whole bands, but these overlap the next by at least 1.27 eV."]}, "run_times": {"relaxation_and_ground_state": ["The learned potential PET-MAD, first guess at the structure, which DFT may not use (14 atoms): 9 s on 4 vCPUs (AMD EPYC).", "r²SCAN single point, 4 runs (14 atoms): from 11 s (135 k-points, light settings) to 16 s (192 k-points, light settings) on 4 vCPUs (AMD EPYC), summing to 54 s.", "r²SCAN single point, 9 runs: from 9 s (14 atoms, 324 k-points) to 22 s (28 atoms, 96 k-points, spin-polarised, light settings) on 16 vCPUs (AMD EPYC), summing to 2.0 min.", "r²SCAN relaxation, 2 runs (14 atoms): 14 s (324 k-points, 4 steps) and 15 s (135 k-points, 6 steps) on 16 vCPUs (AMD EPYC).", "r²SCAN single point with band energies (14 atoms, 160 k-points, bands at 148 k-points): 17 s on 16 vCPUs (AMD EPYC).", "Together these used 49 vCPU-minutes."]}}